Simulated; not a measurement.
{"formula": "C16H11Cl4CsO6", "space_group": "P-1", "property": "effective masses", "method": {"name": "r²SCAN+rVV10 without spin–orbit coupling or phonons, as the bare bands' conductivity masses, averaged over each edge's carriers at 300 K", "program": "The DFT code and BoltzTraP2 26.3.1"}, "notes": ["A carrier's mass is the harmonic mean over directions.", "The distance to the next band is the least at one k-point, among the states within 0.1 eV of the edge.", "Values are capped at 50 mₑ. A heavier mass is only rough, and the interpolation's noise can make it far too light.", "Coordinates of k are in the reciprocal axes of the conventional cell.", "The remaining notes are on the crystal's structure and ground state.", "The gap in r²SCAN+rVV10 is typically 20 to 30% too narrow, by our tests."], "caution": "Some of these results are doubtful; see the notes after them.", "structure": {"cell": {"a": 4.842, "b": 7.16, "c": 14.808, "alpha": 99.39, "beta": 94.04, "gamma": 106.13}, "sites": [["Cs", "1a", 0, 0, 0], ["H", "1c", 0, 0.5, 0], ["H", "2i", 0.1421, 0.5597, 0.7381], ["H", "2i", 0.2235, 0.4516, 0.3877], ["H", "2i", 0.3248, 0.5451, 0.8827], ["H", "2i", 0.341, 0.9442, 0.6223], ["H", "2i", 0.5002, 0.5419, 0.2099], ["C", "2i", 0.0305, 0.5763, 0.2867], ["C", "2i", 0.0449, 0.7432, 0.2478], ["C", "2i", 0.2371, 0.5813, 0.3578], ["C", "2i", 0.275, 0.9151, 0.2823], ["C", "2i", 0.3941, 0.6231, 0.0831], ["C", "2i", 0.3907, 0.4186, 0.8495], ["C", "2i", 0.4625, 0.7529, 0.3899], ["C", "2i", 0.4844, 0.9211, 0.3522], ["O", "2i", 0.1469, 0.2485, 0.8211], ["O", "2i", 0.1718, 0.4692, 0.0548], ["O", "2i", 0.4323, 0.7841, 0.0596], ["Cl", "2i", 0.2935, 0.1279, 0.2387], ["Cl", "2i", 0.2793, 0.2395, 0.5212]], "relaxed_in": "r²SCAN+rVV10", "starting_structure": "a measured one from the Crystallography Open Database"}, "values": {"electron_mass_mₑ": 4.4, "electron_masses_by_direction_mₑ": {"at 6° from a": 2.0, "at 10° from b": 5.7, "normal to the ab plane": "over 50"}, "electron_mass_within_layers_mₑ": 2.9, "electron_density_of_states_mass_mₑ": 4.3, "effective_density_of_conduction_states_at_300_K_per_cm3": 2.3e+20, "conduction_bottom_at": "zone-boundary point k = (0, 0, 0.5)", "distance_to_the_next_conduction_band_eV": 0.04, "hole_mass_mₑ": 5.8, "hole_masses_by_direction_mₑ": {"along a": 2.1, "at 14° from the normal to the ac plane": 48, "at 3° from the normal to the ab plane": "over 50"}, "hole_mass_within_layers_mₑ": 4.0, "hole_density_of_states_mass_mₑ": 10, "effective_density_of_valence_states_at_300_K_per_cm3": 7.9e+20, "valence_top_at": "zone-boundary point k = (0.5, −0.5, 0)", "distance_to_the_next_valence_band_eV": 0.0}, "ground_state": {"method": "r²SCAN+rVV10", "program": "dft", "energy_above_hull_meV_per_atom": 271, "magnetic_order": "none"}, "notes_on_the_results": {"notes": ["Electrons, whose edge lies at the zone-boundary point k = (0, 0, 0.5): 1.96 mₑ at 6° from a, 5.67 at 10° from b and 770 normal to the ab plane, with a harmonic mean of 4.36. Within the layers the mass runs from 1.96 mₑ at 6° from a to 5.67 at 10° from b, with a harmonic mean of 2.91. Their density-of-states mass, with all bands and valleys, is 4.35 mₑ. At the edge's own wavevector, the next band lies 0.07 eV higher. Among the states within 0.1 eV of the edge, that vertical distance falls to about 0.04 eV.", "Holes, whose edge lies at the zone-boundary point k = (0.5, −0.5, 0): 2.06 mₑ along a, 48.4 at 14° from the normal to the ac plane and 120 at 3° from the normal to the ab plane, with a harmonic mean of 5.83. Within the layers the mass runs from 2.06 mₑ along a to 48.5 at 11° from the normal to the ac plane, with a harmonic mean of 3.95. Their density-of-states mass, with all bands and valleys, is 9.97 mₑ. At the edge's own wavevector, the next band lies 0.06 eV lower. Among the states within 0.1 eV of the edge, that vertical distance falls to zero.", "HSE06 puts the valence top at zone-boundary point k = (0.5, 0, 0), so the holes' masses may differ from these."], "on_the_method": {"known_error": "We have no test on bands as narrow as its electrons' and holes', whose masses depend strongly on the functional, and whose real carriers often hop as small polarons."}}, "run_times": {"this_property": ["r²SCAN+rVV10 single point with band energies, 5 runs (38 atoms, 24 k-points): from 8 s (bands at 1 k-point) to 33 s (bands at 320 k-points) on 16 vCPUs (AMD EPYC), summing to 1.9 min.", "BoltzTraP2, band interpolation and Boltzmann transport (38 atoms, 4 bands, 331 irreducible k-points): 2 s on 4 vCPUs (Intel Xeon).", "Together these used 31 vCPU-minutes."]}}